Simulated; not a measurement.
{"formula": "Ba3MoO6", "space_group": "C2/m", "property": "Seebeck coefficient against doping and temperature", "of": {"carriers": "electrons"}, "method": {"name": "Boltzmann equation at a constant relaxation time, on HSE06's bands with spin–orbit coupling, as our own script fitted them to its levels and r²SCAN's", "program": "The DFT code and BoltzTraP2 26.3.1"}, "notes": ["BoltzTraP2 interpolated the bands from 205 k-points that symmetry leaves distinct, and misses further points near the edges by about 1 meV.", "Each mass is that of one parabolic band with as many electrons and the same conductivity or Seebeck coefficient.", "The values without an axis are for grains of all orientations side by side. In so low a symmetry the axes are the conductivity's principal ones, which are found anew at each doping and temperature.", "While one sign of carrier conducts, the coefficient depends on how the relaxation time changes with energy, and not on its length. The second set of values has scattering in proportion to the density of states, which in doped crystals missed measurements by more, nearly always falling short, and sometimes had the wrong sign.", "Doping only moves the Fermi level in the static crystal's bands, which is crude at 10²¹ per cm³. Phonon drag and polarons are left out, and whether the crystal can be so doped or so heated isn't calculated.", "The remaining notes are on the crystal's structure and ground state.", "The gap in r²SCAN is typically 20 to 30% too narrow, by our tests."], "caution": "Some of these results are doubtful; see the notes after them.", "structure": {"cell": {"a": 10.503, "b": 6.09, "c": 6.315, "beta": 123.38}, "sites": [["Ba", "2a", 0, 0, 0], ["Ba", "4i", 0.243, 0, 0.7273], ["Mo", "2d", 0, 0.5, 0.5], ["O", "4i", 0.2956, 0, 0.1995], ["O", "8j", 0.0588, 0.277, 0.3523]], "relaxed_in": "r²SCAN", "starting_structure": "a calculated one from the Alexandria database"}, "values": {"net_doping_per_cm3": [1e+18, 1e+19, 1e+20, 1e+21], "seebeck_coefficient_microvolt_per_K": {"300 K": [-499, -305, -149, -62], "600 K": [-636, -439, -255, -109], "900 K": [-706, -508, -315, -141]}, "seebeck_coefficient_with_scattering_by_density_of_states_microvolt_per_K": {"300 K": [-427, -234, -68, -24], "600 K": [-530, -334, -151, -41], "900 K": [-602, -404, -214, -64]}, "seebeck_coefficient_by_axis_microvolt_per_K": {"best conducting": {"300 K": [-496, -302, -142, -60], "600 K": [-627, -430, -247, -106], "900 K": [-699, -501, -308, -137]}, "second": {"300 K": [-496, -302, -144, -60], "600 K": [-630, -433, -249, -107], "900 K": [-701, -503, -310, -138]}, "third": {"300 K": [-514, -321, -174, -67], "600 K": [-666, -469, -282, -117], "900 K": [-727, -529, -333, -149]}}, "conductivity_over_relaxation_time_1e18_per_ohm_m_s": {"300 K": [0.032, 0.32, 3.0, 27], "600 K": [0.029, 0.29, 2.8, 24], "900 K": [0.025, 0.25, 2.4, 21]}, "conductivity_over_relaxation_time_by_axis_1e18_per_ohm_m_s": {"best conducting": {"300 K": [0.045, 0.45, 4.2, 33], "600 K": [0.039, 0.39, 3.7, 30], "900 K": [0.032, 0.32, 3.1, 26]}, "second": {"300 K": [0.034, 0.34, 3.2, 26], "600 K": [0.03, 0.3, 2.9, 24], "900 K": [0.025, 0.25, 2.4, 20]}, "third": {"300 K": [0.016, 0.16, 1.7, 21], "600 K": [0.018, 0.18, 1.9, 19], "900 K": [0.018, 0.18, 1.8, 16]}}, "fermi_level_above_the_conduction_band_bottom_eV": {"300 K": [-0.08, -0.02, 0.07, 0.23], "600 K": [-0.23, -0.11, 0.02, 0.21], "900 K": [-0.42, -0.24, -0.05, 0.17]}, "conductivity_mass_in_electron_masses": {"300 K": [0.89, 0.89, 0.93, 1.1], "600 K": [0.98, 0.98, 1.0, 1.2], "900 K": [1.1, 1.1, 1.2, 1.3]}, "seebeck_mass_in_electron_masses": {"300 K": [1.0, 1.1, 1.3, 2.1], "600 K": [1.5, 1.5, 1.6, 2.0], "900 K": [1.7, 1.7, 1.8, 1.9]}, "highest_power_factor_over_relaxation_time_1e10_W_per_m_K2_s": {"300 K": 11, "600 K": 30, "900 K": 42}, "doping_at_that_power_factor_per_cm3": {"300 K": 6e+20, "600 K": 7e+20, "900 K": 7e+20}, "seebeck_coefficient_at_that_power_factor_microvolt_per_K": {"300 K": -83, "600 K": -129, "900 K": -163}, "with_a_coefficient_of_at_least_100_microvolt_per_K": {"highest_power_factor_over_relaxation_time_1e10_W_per_m_K2_s": {"300 K": 10}, "doping_at_that_power_factor_per_cm3": {"300 K": 4e+20}, "seebeck_coefficient_at_that_power_factor_microvolt_per_K": {"300 K": -100}}, "gap_of_these_bands_eV": 3.31}, "ground_state": {"method": "r²SCAN", "program": "dft", "energy_above_hull_meV_per_atom": 26, "magnetic_order": "none"}, "notes_on_the_results": {"notes": ["The bands are r²SCAN's, corrected by a fit to HSE06's own levels at 55 k-points. Near the edges the fit misses a point that is left out of it by about 3 meV, on average.", "The bands have a gap of 3.31 eV, against a gap of 2.35 eV in r²SCAN with spin–orbit coupling.", "Within 0.3 eV of their bottom, the conduction bands have minima at the zone-boundary point k = (1, 0, 0) (one valley) and at the zone-boundary point k = (0.5, 0.5, −0.5) (2 valleys, 0.10 eV higher). Here k is in the reciprocal axes of the conventional cell. Valleys with a barrier of under 15 meV between them count as one.", "The highest power factor is sought among the dopings of 10¹⁷ to 10²¹ per cm³ that give the coefficient the carriers' own sign, and leave the Fermi level within 0.5 eV of the gap. At 300 K its coefficient is under 100 μV/K in size, so the carriers' own conduction of heat would leave a poor thermoelectric."], "on_the_method": {"known_error": "In our only tests with gaps over 1 eV in r²SCAN, on three oxides and TiCoSb, whose gaps reach 2.2 eV, it fell short of all 14 measured coefficients, typically by a third."}}, "run_times": {"this_property": ["r²SCAN+SOC single point with band energies, 5 runs (10 atoms, 60 k-points): from 8 s (bands at 5 k-points) to 25 s (bands at 151 k-points) on 16 vCPUs (AMD EPYC), summing to 67 s.", "Gaussian-process model of a hybrid's correction to the bands, 3 runs: 1 to 2 s each on 4 vCPUs (AMD EPYC), summing to 5 s.", "HSE06+SOC single point with band energies, 2 runs (10 atoms, 3×3×3 k-mesh, light settings): 86 s (bands at 20 k-points) and 1.7 min (bands at 25 k-points) on 16 vCPUs (AMD EPYC).", "BoltzTraP2, band interpolation and Boltzmann transport (10 atoms, 12 bands, 205 irreducible k-points): 6 s on 4 vCPUs (AMD EPYC).", "BoltzTraP2, band interpolation and search for valleys (10 atoms, 12 bands, 205 irreducible k-points): 2 s on 4 vCPUs (AMD EPYC).", "Together these used 69 vCPU-minutes."]}}